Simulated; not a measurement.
{"formula": "Y2MnHfO6", "space_group": "P2_1/c", "property": "Bader charges", "method": {"name": "r²SCAN+U (U = 1.7 eV on Mn), with Bader's analysis of the density", "program": "our DFT code", "known_error": "In our tests on over 100 crystals, our DFT code's and VASP's mean charges of an element differed by 0.01 e in the median, and by about 0.3 e at most, in perchlorates, where our DFT code's match a calculation with all the electrons."}, "notes": ["A Bader charge is not an oxidation state: in a salt it's usually smaller, and in an alloy it also counts how the atoms share the space.", "Our own script averages the atoms' charges, and gives any maximum of the density on a bond between two like atoms of a non-metal or metalloid to those atoms.", "The values leave out spin–orbit coupling.", "The remaining notes are on the crystal's structure and ground state.", "In our tests on oxides of divalent Mn or Ni, the gap in r²SCAN with a U was mostly too narrow, by up to 1.8 eV.", "r²SCAN+U can choose the wrong magnetic order, or give one to a crystal that really has none."], "structure": {"cell": {"a": 5.441, "b": 5.735, "c": 9.631, "beta": 122.97}, "sites": [["Y", "4e", 0.2187, 0.0626, 0.7432], ["Mn", "2a", 0, 0, 0], ["Hf", "2d", 0.5, 0, 0.5], ["O", "4e", 0.1319, 0.1892, 0.437], ["O", "4e", 0.2322, 0.7045, 0.4182], ["O", "4e", 0.4014, 0.0675, 0.2616]], "relaxed_in": "r²SCAN+U (U = 1.7 eV on Mn)", "starting_structure": "a calculated one from the Open Quantum Materials Database"}, "values": {"mean_charges_e": {"Y": 2.23, "Mn": 1.52, "Hf": 2.64, "O": -1.44}, "mean_basin_volumes_Å3": {"Y": 12.5, "Mn": 9.8, "Hf": 9.7, "O": 13.6}}, "ground_state": {"method": "r²SCAN+U", "program": "our DFT code", "energy_above_hull_meV_per_atom": 42, "magnetic_order": "antiferromagnetic"}, "run_times": {"this_property": ["Our DFT code, r²SCAN+U single point with Bader charges (40 atoms, 80 k-points, spin-polarised): 58 s on 16 vCPUs (AMD EPYC)."]}}